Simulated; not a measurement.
{"formula": "Ca2Pt4AgGa3", "space_group": "P-4m2", "property": "Bader charges", "method": {"name": "r²SCAN, with Bader's analysis of the density", "program": "our DFT code", "known_error": "In our tests on over 100 crystals, our DFT code's and VASP's mean charges of an element differed by 0.01 e in the median, and by about 0.3 e at most, in perchlorates, where our DFT code's match a calculation with all the electrons."}, "notes": ["Sites are numbered by element in the order of the structure's list, and are given only where an element's atoms differ by 0.05 e or more.", "A Bader charge is not an oxidation state: in a salt it's usually smaller, and in an alloy it also counts how the atoms share the space.", "Our own script averages the atoms' charges, and gives any maximum of the density on a bond between two like atoms of a non-metal or metalloid to those atoms.", "Electrons between the atoms, as in an electride, count as an atom's unless the density has a maximum there.", "The values leave out spin–orbit coupling."], "structure": {"cell": {"a": 4.102, "c": 11.22}, "sites": [["Ca", "2g", 0, 0.5, 0.2527], ["Pt", "1a", 0, 0, 0], ["Pt", "1b", 0.5, 0.5, 0], ["Pt", "2g", 0, 0.5, 0.6535], ["Ag", "1c", 0.5, 0.5, 0.5], ["Ga", "1d", 0, 0, 0.5], ["Ga", "2g", 0, 0.5, 0.8701]], "relaxed_in": "r²SCAN", "starting_structure": "a calculated one from the Alexandria database"}, "values": {"mean_charges_e": {"Ca": 1.46, "Pt": -1.08, "Ag": -0.08, "Ga": 0.5}, "charges_of_unlike_sites_e": {"Pt1": -0.87, "Pt2": -0.87, "Pt3": -1.3, "Ga1": 0.46, "Ga2": 0.52}, "mean_basin_volumes_Å3": {"Ca": 13.5, "Pt": 24.8, "Ag": 18.6, "Ga": 14.7}}, "ground_state": {"method": "r²SCAN", "program": "our DFT code", "energy_above_hull_meV_per_atom": 53, "magnetic_order": "none"}, "run_times": {"this_property": ["Our DFT code, r²SCAN single point with Bader charges (10 atoms, 432 k-points): 36 s on 4 vCPUs (AMD EPYC)."]}}